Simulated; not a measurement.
{"formula": "EuBrF", "space_group": "P4/nmm", "property": "magnetocrystalline anisotropy and orbital moments", "method": {"name": "r²SCAN with spin–orbit coupling, in the projected form, by second variation, and then self-consistently", "program": "dft", "known_error": "On insulators of Gd and Eu in our tests, the results that passed our checks missed the measured anisotropy by up to 0.4 meV for each such atom. r²SCAN has no unique form for spins that can tilt. On 60 random magnets with small cells, in the DFT code but with older PAW data and coarser k-meshes, the spin–orbit part in its multicollinear form, which we trust less, differed from the projected form's by a median of 21%, and had the other sign for 6."}, "notes": ["These values belong to the calculated collinear order, which may well not be the real one, and another order would have others.", "A half-filled f shell has next to no orbital moment, so its own anisotropy is small. In our tests on gadolinium and on compounds of it and of europium, the results that passed our checks missed the measured anisotropy by up to 0.4 meV for each such atom in insulators, in r²SCAN, and by up to 1.8 in metals, in PBEsol. Semilocal functionals put europium's filled f levels too high, so where they come near the Fermi level the miss can be larger. In our tests on its compounds they mostly came so near that no result passed them.", "The anisotropy is for 0 K, and includes the dipolar energy. We haven't tested the orbital moments against measurements.", "The remaining notes are on the crystal's structure and ground state.", "r²SCAN can make the volume of a compound of divalent Eu 5% too small.", "r²SCAN puts europium's filled 4f states too high, so the real gap may be much wider than r²SCAN's.", "r²SCAN can choose the wrong magnetic order, or give one to a crystal that really has none."], "caution": "Some of these results are doubtful; see the notes after them.", "structure": {"origin_choice": 2, "cell": {"a": 4.186, "c": 7.367}, "sites": [["Eu", "2c", 0.25, 0.25, 0.189], ["Br", "2c", 0.25, 0.25, 0.649], ["F", "2a", 0.75, 0.25, 0]], "relaxed_in": "r²SCAN", "starting_structure": "a calculated one from the Alexandria database"}, "values": {"anisotropy_constant_MJ_per_m3": 0.55, "anisotropy_energy_meV_per_magnetic_atom": 0.22, "easy_axis": "c", "direction_is_clear_of_the_known_error": false, "spin_magnetisation_T": 1.26, "orbital_moments_μB": {"spins along c": {"Eu": -0.007}, "spins along a": {"Eu": -0.003}}}, "ground_state": {"method": "r²SCAN", "program": "dft", "energy_above_hull_meV_per_atom": 0, "magnetic_order": "ferromagnetic", "kind_of_order_is_decided_in_this_method": false}, "notes_on_the_results": {"notes": ["Spin–orbit coupling is added to the collinear state by second variation, and then self-consistently. In r²SCAN the spin moments within atomic spheres are Eu 6.78 μB. Without spin–orbit coupling, and on a rough k-mesh, the gap is about 1.3 eV. With the coupling, the narrowest in the self-consistent runs is 0.96 eV.", "The easy axis comes out as c. Spins at right angles to it, along a, cost 0.221 meV per magnetic atom more, so K = 0.55 MJ/m³. K is less than semilocal functionals can miss by for half-filled f shells, so which direction is easier isn't settled.", "In meV per magnetic atom, the energy along a less that along c is made of +0.246 from spin–orbit coupling in second variation, +0.014 from making it self-consistent and −0.039 from the dipolar fields between the atoms (without a sample's shape). Half the change in each element's spin–orbit energy is Eu +0.240, Br +0.006, F +0.001. That splits what two elements cause together equally between them, and would add up to the first part if second order were exact.", "Orbital moments are means over a site's atoms, projected on orthogonalised (Löwdin) atomic orbitals, in second variation, and positive where parallel to the atom's spin.", "The anisotropy field 2|K|/M would be 1.09 T and the hardness 0.66, but no field, magnetic hardness or energy product is given as a value, since K's sign isn't settled.", "The dipolar part is summed over the spin density of the run without spin–orbit coupling. It leaves out each atom's field on itself, taking an atom to be all the points that lie nearest to it.", "In its projected form, r²SCAN sees the spin density only along the direction that is being tested, so a tilt of the spins away from that direction has no exchange field.", "The finest k-mesh has 512 points, with a smearing of 0.05 eV. The directions are compared by their free energies at that smearing. The PAW data and the cutoff, of 627 eV, are the defaults of the DFT code.", "The remaining notes are on the crystal's structure and ground state.", "The magnetic order is undecided, since the lowest states are too close to rank with confidence.", "The gap depends on the order: in r²SCAN and on the same k-points, another state, with opposed spins and no net moment, has a gap that is 0.15 eV wider."]}, "run_times": {"this_property": ["r²SCAN single point (6 atoms, 64 k-points, spin-polarised): 14 s on 8 vCPUs (Intel Xeon).", "NumPy and SciPy, dipolar sum over the spin density: 4 s on 8 vCPUs (Intel Xeon).", "r²SCAN single point with force-theorem magnetic anisotropy, continued from the converged state, 2 runs (6 atoms, 64 k-points, spin-polarised): 36 s and 76 s (512-point k-mesh for the non-self-consistent bands) on 8 vCPUs (Intel Xeon).", "r²SCAN+SOC single point, 2 runs (6 atoms, 512 k-points, non-collinear): 55 to 84 s each on 8 vCPUs (Intel Xeon).", "Together these used 36 vCPU-minutes."]}}